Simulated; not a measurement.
{"formula": "Sr2TiO3F2", "space_group": "P4/nmm", "property": "Seebeck coefficient against doping and temperature", "of": {"carriers": "electrons"}, "method": {"name": "Boltzmann equation at a constant relaxation time, on HSE06's bands with spin–orbit coupling, as our own script fitted them to its levels and r²SCAN's", "program": "The DFT code and BoltzTraP2 26.3.1", "known_error": "In our only tests with gaps over 1 eV in r²SCAN, on three oxides and TiCoSb, whose gaps reach 2.2 eV, it fell short of all 14 measured coefficients, typically by a third. Our checks add no k-points between the lines that a note describes, so a value can occasionally be off by several times what they show, above all where many bands cross near an edge, as in a supercell."}, "notes": ["Each mass is that of one parabolic band with as many electrons and the same conductivity or Seebeck coefficient.", "While one sign of carrier conducts, the coefficient depends on how the relaxation time changes with energy, and not on its length. The second set of values has scattering in proportion to the density of states, which in doped crystals missed measurements by more, nearly always falling short, and sometimes had the wrong sign.", "The highest power factor is sought among the dopings of 10¹⁷ to 10²¹ per cm³ that give the coefficient the carriers' own sign, and leave the Fermi level within 0.5 eV of the gap.", "Doping only moves the Fermi level in the static crystal's bands, which is crude at 10²¹ per cm³. Phonon drag and polarons are left out, and whether the crystal can be so doped or so heated isn't calculated.", "The remaining notes are on the crystal's structure and ground state.", "The gap in r²SCAN is typically 20 to 30% too narrow, by our tests."], "caution": "Some of these results are doubtful; see the notes after them.", "values": {"net_doping_per_cm3": [1e+18, 1e+19, 1e+20, 1e+21], "seebeck_coefficient_microvolt_per_K": {"300 K": [-550, -352, -156, -22], "600 K": [-609, -411, -213, -45], "900 K": [-644, -445, -247, -66]}, "seebeck_coefficient_with_scattering_by_density_of_states_microvolt_per_K": {"300 K": [-548, -349, -153, -16], "600 K": [-604, -405, -207, -34], "900 K": [-635, -436, -238, -51]}, "seebeck_coefficient_by_axis_microvolt_per_K": {"a": {"300 K": [-550, -352, -156, -22], "600 K": [-609, -411, -213, -45], "900 K": [-644, -445, -247, -66]}, "c": {"300 K": [null, null, null, null], "600 K": [null, null, null, null], "900 K": [null, null, null, null]}}, "conductivity_over_relaxation_time_1e18_per_ohm_m_s": {"300 K": [0.031, 0.31, 3.1, 26], "600 K": [0.03, 0.3, 3.0, 26], "900 K": [0.029, 0.29, 2.9, 25]}, "conductivity_over_relaxation_time_by_axis_1e18_per_ohm_m_s": {"a": {"300 K": [0.047, 0.47, 4.7, 39], "600 K": [0.045, 0.45, 4.5, 38], "900 K": [0.044, 0.44, 4.3, 37]}, "c": {"300 K": [null, null, null, null], "600 K": [null, null, null, null], "900 K": [null, null, null, null]}}, "fermi_level_above_the_conduction_band_bottom_eV": {"300 K": [-0.11, -0.05, 0.02, 0.29], "600 K": [-0.26, -0.14, -0.01, 0.29], "900 K": [-0.43, -0.25, -0.06, 0.28]}, "conductivity_mass_in_electron_masses": {"300 K": [0.9, 0.9, 0.91, 1.1], "600 K": [0.93, 0.93, 0.94, 1.1], "900 K": [0.97, 0.97, 0.98, 1.1]}, "seebeck_mass_in_electron_masses": {"300 K": [1.6, 1.5, 1.4, 0.74], "600 K": [1.2, 1.2, 1.2, 0.75], "900 K": [1.1, 1.1, 1.0, 0.75]}, "highest_power_factor_over_relaxation_time_1e10_W_per_m_K2_s": {"300 K": 7.6, "600 K": 14, "900 K": 20}, "doping_at_that_power_factor_per_cm3": {"300 K": 9e+19, "600 K": 2e+20, "900 K": 2e+20}, "seebeck_coefficient_at_that_power_factor_microvolt_per_K": {"300 K": -168, "600 K": -171, "900 K": -172}, "gap_of_these_bands_eV": 3.96}, "structure": {"origin_choice": 2, "cell": {"a": 3.778, "c": 15.694}, "sites": [["Sr", "2c", 0.25, 0.25, 0.0967], ["Sr", "2c", 0.25, 0.25, 0.3966], ["Ti", "2c", 0.25, 0.25, 0.7372], ["O", "2c", 0.25, 0.25, 0.8484], ["O", "4f", 0.75, 0.25, 0.2948], ["F", "2a", 0.75, 0.25, 0], ["F", "2c", 0.25, 0.25, 0.5566]], "relaxed_in": "r²SCAN", "starting_structure": "a calculated one from the Materials Cloud three-dimensional crystals database, as copied in the data set Massive Atomic Diversity"}, "ground_state": {"method": "r²SCAN", "program": "dft", "energy_above_hull_meV_per_atom": 75, "magnetic_order": "none"}, "notes_on_the_results": {"notes": ["The bands are r²SCAN's, corrected by a fit to HSE06's own levels at 36 k-points. Near the edges the fit misses a point that is left out of it by about 1 meV, on average.", "The bands have a gap of 3.96 eV, against a gap of 2.72 eV in r²SCAN with spin–orbit coupling.", "The sums count the calculated bands' states within 1.2 eV of the band edges, with BoltzTraP2's limit on the Fermi function's argument (fd._FD_XMAX) set to 60. For the second set, our script finds the mean squared velocity at each energy in bins of 0.005 meV, on up to eight randomly shifted k-meshes.", "BoltzTraP2 interpolated the bands from 273 k-points that symmetry leaves distinct, and misses further points near the edges by about 1 meV. The crystal's lattice planes lie up to 15.7 Å apart, so each k-point near a band edge was put on a line of 16 across the zone, at right angles to those planes. As a check, the sums were repeated with lines of half as many, and with a Fourier series that is smoother from one line to the next, each time with other random shifts. That changes the given tables of Seebeck coefficients and conductivities by 5% or less, with a coefficient's size taken as at least 86 μV/K and at most 500. Any that it changes by over 5%, or doesn't give, is null, as is an axis's coefficient wherever its conductivity is. So is any mass or power factor that rests on one, or itself changes by over 10%, or whose best doping isn't settled. The values along an axis are null wherever it conducts under 2% as well as the best, since the fit's errors of a few meV can exceed the bands' own dispersion along it.", "The values without an axis are for grains of all orientations side by side. It can conduct under 5% as well along c as it does at best, so the coefficient there is of little use."]}, "run_times": {"this_property": ["r²SCAN+SOC single point with band energies, 7 runs (16 atoms, 36 k-points): from 10 s (bands at 6 k-points) to 46 s (bands at 96 k-points) on 16 vCPUs, summing to 2.9 min.", "Gaussian-process model of a hybrid's correction to the bands, 3 runs: 1 to 2 s each on 4 vCPUs, summing to 4 s.", "HSE06+SOC single point with band energies, 2 runs (16 atoms, 18 k-points, light settings): 2.1 min (bands at 12 k-points) and 3.0 min (bands at 18 k-points) on 16 vCPUs (AMD EPYC).", "BoltzTraP2, band interpolation and Boltzmann transport, 3 runs (16 atoms, 6 bands): from 13 s (154 irreducible k-points) to 20 s (273 irreducible k-points) on 4 vCPUs (AMD EPYC), summing to 51 s.", "Together these used 2.2 vCPU-hours."]}}